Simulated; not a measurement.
{"formula": "AgAlSiSe4", "space_group": "I-4", "property": "large polarons", "method": {"name": "r²SCAN+rVV10, by Fröhlich's model and Feynman's solution of it, from the band masses, the Born charges and the vibrations at Γ, with the response to a field in r²SCAN", "program": "our DFT code", "known_error": "In our tests on six simple semiconductors and halides, the electrons' coupling lay within 20% of the value that follows from measurements in five (listed by Devreese, arXiv:cond-mat/0004497) and was half of it in CuCl (whose measured phonon we took from memory), and holes, edges of d or f bands and compounds of Pb, Bi or Po weren't tested."}, "notes": ["Spin–orbit coupling is left out. Where an edge is made of the levels of Se, other than s levels, it can change that carrier's mass severalfold, and the other values change with the mass.", "Masses are in electron masses, at the polar phonons' energy from each band edge, and α is the Fröhlich coupling. The model leaves out short-range forces, which can trap a carrier whatever its α.", "Here k is in the reciprocal vectors of the cell that is given.", "The remaining notes are on the crystal's structure and ground state.", "r²SCAN+rVV10 puts Cu's and Ag's filled d levels too high, so such a compound's gap is typically 0.6 to 1.1 eV too narrow, and can close."], "structure": {"cell": {"a": 5.766, "c": 10.184}, "sites": [["Ag", "2a", 0, 0, 0], ["Al", "2c", 0, 0.5, 0.25], ["Si", "2b", 0, 0, 0.5], ["Se", "8g", 0.2166, 0.2304, 0.6354]], "relaxed_in": "r²SCAN+rVV10", "starting_structure": "a guess, made by putting other elements into a structure that a learned potential had relaxed, and scaling its cell"}, "values": {"electron_frohlich_coupling": 0.434, "electron_polaron_binding_meV": 15, "electron_polaron_mass_m_e": 0.27, "hole_frohlich_coupling": 0.833, "hole_polaron_binding_meV": 30, "hole_polaron_mass_m_e": 1.1, "mean_longitudinal_polar_phonon_meV": 35}, "ground_state": {"method": "r²SCAN+rVV10", "program": "our DFT code", "energy_above_hull_meV_per_atom": 0, "magnetic_order": "none"}, "repeats": [{"of": "large polarons", "report": ["Large polarons: repeated with the electronic permittivity and Born charges from finite fields in VASP with r²SCAN+rVV10, and the bands from VASP, at its own edges.", "ε∞ is 6.39 and ε₀ is 8.58, and 1/ε∞ − 1/ε₀, as a mean over directions, is 0.0400. The longitudinal polar modes that screen most lie between 17 and 54 meV. One mean stands for them only roughly.", "Electrons, at Γ: the conductivity mass is 0.25, and α uses ⟨√m⟩² = 0.26. With a mean phonon of 35 meV, α is 0.43 and the length √(ħ/2mω) is 20.3 Å. The polaron is bound by 15.0 meV, and its mass is 0.27.", "Holes, at a point near k = (0.04, 0.64, 0): the conductivity mass is 0.94, and α uses ⟨√m⟩² = 0.98. With a mean phonon of 35 meV, α is 0.82 and the length √(ħ/2mω) is 10.5 Å. The polaron is bound by 29.0 meV, and its mass is 1.1."]}], "notes_on_the_results": {"notes": ["ε∞ is 6.35 and ε₀ is 8.56, and 1/ε∞ − 1/ε₀, as a mean over directions, is 0.0406. The longitudinal polar modes that screen most lie between 17 and 54 meV. One mean stands for them only roughly.", "Electrons, at Γ: the conductivity mass is 0.25, and α uses ⟨√m⟩² = 0.27. Summed over the polar modes, α is 0.43, and with a mean phonon of 35 meV the length √(ħ/2mω) is 20.2 Å. The polaron is bound by 15.4 meV, and its mass is 0.27. Another valley at the zone-boundary point k = (0, 0, 1), 0.15 eV further from the gap, is left out.", "Holes, at a point near k = (0.04, 0.64, 0): the conductivity mass is 0.94, and α uses ⟨√m⟩² = 0.98. Summed over the polar modes, α is 0.83, and with a mean phonon of 35 meV the length √(ħ/2mω) is 10.5 Å. The polaron is bound by 29.6 meV, and its mass is 1.1."]}, "run_times": {"this_property": ["Our DFT code, r²SCAN+rVV10 finite-difference Γ-point phonons with their ground state (7 atoms, 5×5×5 k-mesh): 48 s on 16 vCPUs (AMD EPYC).", "Our DFT code, r²SCAN DFPT permittivity and Born charges with their ground state (7 atoms, 5×5×5 k-mesh, further k-points of its own for the field's response): 17 s on 16 vCPUs (AMD EPYC).", "Our DFT code, r²SCAN+rVV10 single point with band energies, 5 runs (7 atoms, 4×4×4 k-mesh): from 7 s (bands at 3 k-points) to 16 s (bands at 49 k-points) on 4 vCPUs (AMD EPYC), summing to 47 s.", "Our DFT code, r²SCAN+rVV10 single point with band energies (7 atoms, 4×4×4 k-mesh, bands at 197 k-points): 11 s on 16 vCPUs (AMD EPYC).", "Together these used 23 vCPU-minutes."]}}